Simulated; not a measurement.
{"formula": "Ca3Au4In4", "space_group": "Immm", "property": "Mössbauer parameters", "of": {"nucleus": "197Au"}, "method": {"name": "r²SCAN", "program": "dft", "known_error": "Those of linear gold(I) were 11 to 38% too small, and those of square-planar gold(III) up to 1.9 mm/s off, most of all where the measured one is near zero."}, "notes": ["Spin–orbit coupling is left out, which can move the gradients at and beside Au and In. In our tests it moved some heavy elements' by next to nothing, and Bi's in Bi₂Se₃ by over half.", "Where the asymmetry is near 1, the signs and Vzz's axis say little.", "The line was fitted to shifts from −1.47 to +2.45 mm/s, so one outside that range may be further off."], "values": {"sites": {"Au1": {"isomer_shift_mm_per_s": null, "quadrupole_splitting_mm_per_s": 3.09, "Vzz_1e21_V_per_m2": 25.4, "asymmetry": 0.97}, "Au2": {"isomer_shift_mm_per_s": null, "quadrupole_splitting_mm_per_s": 1.45, "Vzz_1e21_V_per_m2": 12.4, "asymmetry": 0.79, "Vzz_axis": "along c"}}}, "structure": {"cell": {"a": 4.4, "b": 7.824, "c": 15.221}, "sites": [["Ca", "2a", 0, 0, 0], ["Ca", "4j", 0.5, 0, 0.3794], ["Au", "4h", 0, 0.1864, 0.5], ["Au", "4i", 0, 0, 0.2211], ["In", "8l", 0, 0.301, 0.3291]], "relaxed_in": "r²SCAN", "starting_structure": "a calculated one from the Alexandria database"}, "ground_state": {"method": "r²SCAN", "program": "dft", "energy_above_hull_meV_per_atom": 14, "magnetic_order": "none"}, "notes_on_the_results": {"notes": ["The parameters are for atoms at rest. Velocities are for the γ ray of 77.3 keV. The splitting has the sign of eQVzz, for the ground level's tabulated quadrupole moment Q of +547 mb (Stone, IAEA, INDC(NDS)-0833, 2021). A site's number counts its element's sites in the structure's order.", "At Au1 the isomer shift comes out as +4.89 mm/s.", "At Au1 the asymmetry is so near 1 that the quadrupole splitting and Vzz have no sign.", "At Au2 the isomer shift comes out as +3.98 mm/s.", "By Löwdin's projections in the DFT code, Au1's d orbitals hold 9.69 electrons, and dxy + dx²−y² − (dxz + dyz)/2 − dz² is +0.05, with z along the axis of Vzz; Au2's d orbitals hold 9.62 electrons, and dxy + dx²−y² − (dxz + dyz)/2 − dz² is −0.05, with z along the axis of Vzz. These counts move charge from anions to cations, so they compare only between sites with like neighbours, and to about 0.03 electron. A positive imbalance makes Vzz more positive, but uneven p orbitals, which aren't counted, often outweigh it.", "The isomer shift is against a source in Pt, from the density at the nucleus by a straight line that is fitted to the measured shifts of 12 sites. It misses those by nearly a fifth of their range, so the shift isn't given as a value."]}, "run_times": {"this_property": ["r²SCAN single point with electric field gradients (11 atoms, 960 k-points): 86 s on 4 vCPUs (Intel Xeon).", "r²SCAN single point with electric field gradients on a coarser k-mesh as a check (11 atoms, 384 k-points): 50 s on 4 vCPUs (Intel Xeon).", "r²SCAN single point (11 atoms, 384 k-points): 18 s on 16 vCPUs (AMD EPYC).", "Together these used 14 vCPU-minutes."]}}